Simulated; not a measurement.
{"formula": "GaCl2", "space_group": "Pnna", "property": "relaxed structure and formation energy", "method": {"name": "r²SCAN+rVV10", "program": "dft", "known_error": "On compounds with a large volume per atom in our tests, it missed measured formation enthalpies by 0.06 eV per atom and volumes by 1.7% on average. Its competing phases and elements may have used one too. Put on one zero, their energies agreed within 0.13 meV per atom in nine of ten, but about one magnetic run in fifty ended in another state."}, "notes": ["The hull is built from a list of measured and predicted phases of these elements, in the same method. Most of those were relaxed by a learned potential and then loosely by DFT, which in a few left the potential's cell as it was.", "A label such as Ga1 counts that element's sites, in the structure's order.", "The formation energy is relative to α-Ga and Cl₂ molecules.", "A real form can lie above another if it is made at high pressure or temperature. DFT can also misrank two forms, as r²SCAN puts rutile above anatase, and hcp Co above bcc.", "The gap of a halide in r²SCAN+rVV10 is typically 25 to 35% too narrow, by our tests."], "caution": "Some of these results are doubtful; see the notes after them.", "structure": {"cell": {"a": 7.139, "b": 9.377, "c": 9.414}, "sites": [["Ga", "4c", 0.25, 0, 0.1818], ["Ga", "4d", 0.6697, 0.25, 0.25], ["Cl", "8e", 0.0066, 0.046, 0.3155], ["Cl", "8e", 0.1643, 0.6814, 0.4489]], "relaxed_in": "r²SCAN+rVV10", "before_relaxation": {"source": "a measured one from the Crystallography Open Database", "space_group": "Pnna", "cell": {"a": 7.224, "b": 9.721, "c": 9.542}, "sites": [["Ga", "4c", 0.25, 0, 0.1825], ["Ga", "4d", 0.6759, 0.25, 0.25], ["Cl", "8e", 0.0093, 0.0419, 0.3142], ["Cl", "8e", 0.1729, 0.6762, 0.4424]]}}, "values": {"formation_energy_eV_per_atom": -1.228, "energy_above_hull_meV_per_atom": 30, "cohesive_energy_eV_per_atom": 3.11, "band_gap_eV": 3.86, "gap_is_direct": true, "least_direct_gap_eV": 3.86, "density_g_per_cm3": 2.96, "volume_Å3_per_atom": 26.26, "magnetic_order": "none", "dimensions_of_bonding": 3, "is_polar": false, "nearest_neighbours_Å": {"Ga–Cl": 2.19}, "neighbours": {"Ga1": "4 Cl at 2.19 Å [GaCl₄ tetrahedron, angles 105 to 113°]", "Ga2": "8 Cl at 3.10 to 3.14 Å [GaCl₈ triangular dodecahedron]", "Cl1": "3 Ga (1 at 2.19, 1 at 3.11 and 1 at 3.13 Å)", "Cl2": "3 Ga (1 at 2.19, 1 at 3.10 and 1 at 3.14 Å)"}, "shortest_distances_of_other_pairs_Å": {"Ga–Ga": 3.86}, "lowest_mixture_of_other_formulas": [{"formula": "Ga3Cl7", "space_group": "Pna2_1", "share_of_atoms": 0.952, "formation_energy_eV_per_atom": -1.287, "structure_is_from": "the Materials Project"}, {"formula": "Ga", "share_of_atoms": 0.048}], "energy_above_that_mixture_meV_per_atom": -2}, "measured": ["Measured at an unlisted temperature: a = 7.224 Å, b = 9.721 Å and c = 9.542 Å (Acta Crystallographica B 47, 155, 1991; COD 2107309). The relaxed volume is 6.0% smaller. In the measured cell, the relaxed fractional coordinates put every atom within 0.11 Å of its measured place.", "Measured: density 2.74 g/cm³.", "Measured: density 2.74 g/cm³ (orthorhombic, 298 K).", "Measured: formation enthalpy -168.2 kcal/mol for Ga2Cl4, or -1.216 eV/atom.", "Measured: formation enthalpy -168.2 kcal/mol for Ga2Cl4.", "Measured: volume 27.92 Å³/atom (diffraction)."], "notes_on_the_results": {"notes": ["DFT reaches this structure both by itself and after a learned potential has taken the relaxation's first steps. No distortion of lower symmetry was looked for, except any that an order of spins or orbitals brings, so the crystal may be unstable against one.", "Its volume ends 6% smaller than in the measured structure from which it began, which is beyond the usual error.", "Through its 4 Cl, Ga1 shares edges with 2 Ga, and corners with 4 Ga (Ga–Cl–Ga 124 to 128°). Through its 8 Cl, Ga2 shares edges with 4 Ga, and corners with 8 Ga.", "The crystal lies 30 meV per atom above another structure of this formula, one built by analogy with a form of GaBrCl, in space group C2/m. That structure has a formation energy of −1.258 eV per atom and 26.1 Å³ per atom, and is listed with 6 atoms in its primitive cell. On its own mesh of k-points, that structure's gap is 3.8 eV in r²SCAN+rVV10.", "No moments survive from a start with parallel spins.", "The band gap is direct, at Γ. The valence bands are as high at a point near k = (0, 0.22, 0), to within 0.01 eV. Here k is in the reciprocal axes of the conventional cell."]}, "run_times": {"relaxation_and_ground_state": ["r²SCAN+rVV10 single point, 2 runs (24 atoms, 16 k-points, spin-polarised): 11 to 16 s each on 16 vCPUs (AMD EPYC).", "r²SCAN+rVV10 relaxation, 4 runs (24 atoms): from 11 s (3×3×3 k-mesh, 3 steps) to 19 s (16 k-points, 8 steps) on 16 vCPUs (AMD EPYC), summing to 59 s.", "r²SCAN+rVV10 single point with band energies, 2 runs (24 atoms, 16 k-points): 8 s (bands at 11 k-points) and 16 s (bands at 43 k-points) on 16 vCPUs (AMD EPYC).", "Together these used 29 vCPU-minutes."]}}